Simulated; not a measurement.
{"formula": "Sc2CoCuGa4", "space_group": "Amm2", "property": "orbital make-up of the electronic states", "method": {"name": "r²SCAN, with Löwdin's projections of the states", "program": "our DFT code", "known_error": "In our tests on 61 crystals, our DFT code and VASP agreed within 0.05 eV on a centre and 1 point on a share nine times in ten, but another choice of orbitals often changes a share by 10 to 60% of itself, and typically moves a centre by 0.1 eV, or by 0.3 for an early metal's d and 0.7 for a metal's p."}, "notes": ["Our DFT code projects the states on free atoms' orbitals, made orthogonal by Löwdin's method, and our own script averages over energy, so counts and shares are approximate.", "A shell's centre is the mean energy of the middle 80% of its filled states, over all its element's atoms, and its marks are the means around their 10% and 90% points. Its count includes its share of the bonds, so a formally empty shell has one too.", "Energies are from the Fermi level, and states are counted down to −12 eV, or −17 for Sc 3d, Ga 4s and Ga 4p. A shell may have gaps between its marks, so its centre is a mean and needn't be a level. Weight in a distant band can pull a mark far out, and the centre too.", "Densities of states are of both spins, and are converged to about 5%, except beside narrow peaks and in dips. Those at the Fermi level are averaged over about 0.1 eV, so beside a steep edge they take in its tail.", "The rest of the states lies in shells that aren't named, such as most elements' outer s, or in no orbital, as between the atoms. Most metals' empty p shells aren't projected on, so their neighbours' counts and shares take in part of that weight.", "The d shell of Sc is wide enough to take in part of the neighbours' states, so its weight in the filled states and at the Fermi level can be too high."], "structure": {"cell": {"a": 6.445, "b": 4.014, "c": 9.587}, "sites": [["Sc", "2a", 0, 0, 0], ["Sc", "2b", 0.5, 0, 0.1503], ["Co", "2a", 0, 0, 0.2796], ["Cu", "2b", 0.5, 0, 0.8656], ["Ga", "4c", 0.1961, 0, 0.709], ["Ga", "4c", 0.2976, 0, 0.4359]], "relaxed_in": "r²SCAN", "starting_structure": "a calculated one from the Open Quantum Materials Database"}, "values": {"filled_shells": {"Sc 3d": {"electrons_per_atom": 1.9, "centre_eV": -1.95, "lower_mark_eV": -6.1, "upper_mark_eV": -0.3}, "Co 3d": {"electrons_per_atom": 8.0, "centre_eV": -1.38, "lower_mark_eV": -2.7, "upper_mark_eV": -0.5}, "Cu 3d": {"electrons_per_atom": 9.6, "centre_eV": -3.83, "lower_mark_eV": -4.6, "upper_mark_eV": -2.8}, "Ga 4s": {"electrons_per_atom": 1.1, "centre_eV": -6.81, "lower_mark_eV": -9.6, "upper_mark_eV": -2.4}, "Ga 4p": {"electrons_per_atom": 2.4, "centre_eV": -3.25, "lower_mark_eV": -7.6, "upper_mark_eV": -0.7}}, "states_at_the_fermi_level_per_eV_per_atom": 0.39, "mean_states_per_eV_per_atom_in_ranges_from_the_fermi_level": {"−1.5 to 0 eV": 0.79, "−0.3 to 0 eV": 0.52, "0 to 0.3 eV": 0.32, "0 to 1.5 eV": 0.44}, "shares_at_the_fermi_level_percent": {"Sc 3d": 37, "Ga 4p": 27, "Co 3d": 25, "Ga 4s": 2, "Cu 3d": 2, "the rest": 6}, "states_at_the_fermi_level_per_eV_per_atom_of_its_element": {"Sc 3d": 0.58, "Co 3d": 0.79, "Cu 3d": 0.07, "Ga 4s": 0.019, "Ga 4p": 0.21}}, "ground_state": {"method": "r²SCAN", "program": "our DFT code", "energy_above_hull_meV_per_atom": 0, "magnetic_order": "none"}, "notes_on_the_results": {"notes": ["Within 1.5 eV of the Fermi level the density of states, per eV and atom and averaged over about 0.1 eV, is highest (1.01) at −1.15 eV. It stays above half of that from −2.18 to −0.12 eV, which reaches beyond those 1.5 eV. Within 1.5 eV of the Fermi level it is lowest (0.30) at +0.25 eV."]}, "run_times": {"this_property": ["Our DFT code, r²SCAN single point with density of states (8 atoms, 600 k-points, 3,240-point k-mesh for the density of states): 51 s on 16 vCPUs (AMD EPYC)."]}}